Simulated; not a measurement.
{"formula": "Mn2O3Br", "space_group": "Pnma", "property": "band gap", "method": {"name": "HSE06, without phonons or spin–orbit coupling", "program": "dft", "known_error": "In our tests on 44 magnetic insulators of 3d metals, HSE06 missed the measured gap, mostly an edge of absorption, by 0.7 eV on average, and was usually too wide."}, "notes": ["HSE06's band edges were sought on its k-mesh, at points where the ground state's bands lie at or near their edges, and where its own levels pointed to a narrower gap. So a place that symmetry doesn't fix is usually taken from those bands, and is only rough.", "Coordinates of k are in the reciprocal axes of the conventional cell.", "The remaining notes are on the crystal's structure and ground state.", "r²SCAN+U can choose the wrong magnetic order, or give one to a crystal that really has none."], "values": {"band_gap_eV": 1.6, "gap_type": "indirect", "valence_top_at": "near k = (0, 0.39, 0)", "conduction_bottom_at": "Γ", "least_direct_gap_eV": 1.68, "least_direct_gap_at": "near k = (0, 0.23, 0)", "sizes_of_the_largest_moments_within_atomic_spheres_μB": {"Mn": 3.37}}, "structure": {"cell": {"a": 5.851, "b": 6.703, "c": 8.382}, "sites": [["Mn", "4a", 0, 0, 0], ["Mn", "4c", 0.1761, 0.25, 0.2492], ["O", "4c", 0.1704, 0.25, 0.0245], ["O", "8d", 0.0667, 0.5652, 0.7776], ["Br", "4c", 0.1457, 0.25, 0.5443]], "relaxed_in": "r²SCAN+U (U = 1.7 eV on Mn)", "starting_structure": "a calculated one from the Materials Project"}, "ground_state": {"method": "r²SCAN+U", "program": "dft", "energy_above_hull_meV_per_atom": 155, "band_gap_eV": 0.71, "magnetic_order": "antiferromagnetic"}, "run_times": {"this_property": ["HSE06 single point with band energies (24 atoms, 24 k-points, bands at 6 k-points, spin-polarised): 79 s on 16 vCPUs (AMD EPYC)."]}}